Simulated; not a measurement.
{"formula": "Ru4Rh3Pt2", "space_group": "C2/m", "property": "orbital make-up of the electronic states", "method": {"name": "r²SCAN, with Löwdin's projections of the states", "program": "our DFT code", "known_error": "In our tests on 61 crystals, our DFT code and VASP agreed within 0.05 eV on a centre and 1 point on a share nine times in ten, but another choice of orbitals often changes a share by 10 to 60% of itself, and typically moves a centre by 0.1 eV, or by 0.3 for an early metal's d and 0.7 for a metal's p."}, "notes": ["Our DFT code projects the states on free atoms' orbitals, made orthogonal by Löwdin's method, and our own script averages over energy, so counts and shares are approximate.", "A shell's centre is the mean energy of the middle 80% of its filled states, over all its element's atoms, and its marks are the means around their 10% and 90% points. Its count includes its share of the bonds, so a formally empty shell has one too.", "Energies are from the Fermi level, and states are counted down to −12 eV. A shell may have gaps between its marks, so its centre is a mean and needn't be a level. Weight in a distant band can pull a mark far out, and the centre too.", "Densities of states are of both spins, and are converged to about 5%, except beside narrow peaks and in dips. Those at the Fermi level are averaged over about 0.1 eV, so beside a steep edge they take in its tail.", "The rest of the states lies in shells that aren't named, such as most elements' outer s, or in no orbital, as between the atoms. Most metals' empty p shells aren't projected on, so their neighbours' counts and shares take in part of that weight.", "These states are calculated without spin–orbit coupling, which would split Pt 5d."], "structure": {"cell": {"a": 11.497, "b": 3.808, "c": 6.049, "beta": 108.55}, "sites": [["Ru", "4i", 0.1092, 0, 0.6746], ["Ru", "4i", 0.3311, 0, 0.0039], ["Rh", "2a", 0, 0, 0], ["Rh", "4i", 0.4502, 0, 0.6718], ["Pt", "4i", 0.2229, 0, 0.3305]], "relaxed_in": "r²SCAN", "starting_structure": "a calculated one from the Alexandria database"}, "values": {"filled_shells": {"Ru 4d": {"electrons_per_atom": 7.1, "centre_eV": -3.13, "lower_mark_eV": -5.9, "upper_mark_eV": -0.7}, "Rh 4d": {"electrons_per_atom": 8.1, "centre_eV": -3.19, "lower_mark_eV": -5.7, "upper_mark_eV": -0.8}, "Pt 5d": {"electrons_per_atom": 8.8, "centre_eV": -4.13, "lower_mark_eV": -6.3, "upper_mark_eV": -1.2}}, "states_at_the_fermi_level_per_eV_per_atom": 0.94, "mean_states_per_eV_per_atom_in_ranges_from_the_fermi_level": {"−1.5 to 0 eV": 1.11, "−0.3 to 0 eV": 0.92, "0 to 0.3 eV": 1.03, "0 to 1.5 eV": 1.17}, "shares_at_the_fermi_level_percent": {"Ru 4d": 47, "Rh 4d": 32, "Pt 5d": 14, "the rest": 7}, "states_at_the_fermi_level_per_eV_per_atom_of_its_element": {"Ru 4d": 0.99, "Rh 4d": 0.92, "Pt 5d": 0.59}}, "ground_state": {"method": "r²SCAN", "program": "our DFT code", "energy_above_hull_meV_per_atom": 33, "magnetic_order": "none"}, "notes_on_the_results": {"notes": ["Within 1.5 eV of the Fermi level the density of states, per eV and atom and averaged over about 0.1 eV, is highest (1.49) at +0.80 eV. Within 1.5 eV of the Fermi level it is lowest (0.45) at the upper end of that range."]}, "run_times": {"this_property": ["Our DFT code, r²SCAN single point with density of states (9 atoms, 600 k-points, 3,888-point k-mesh for the density of states): 48 s on 16 vCPUs (AMD EPYC)."]}}